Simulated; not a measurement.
{"stack_from_the_bottom_up": "Mo(110) | one sheet of 2H-MoS2 | Mo(110)", "subject": "The electrical resistance and the adhesion of a thin crystalline layer between two conductors, as at the floor of a via in a chip's wiring.", "series": ["Conductors on both sides of one sheet of 2H-MoS2 (what changes is the conductor, and with it the match of the lattices)", "Liners between two crystals of Mo(110) (what changes is the liner, which is one sheet, a film of about 1 nm, or a few such films)"], "method": {"structure": "Plane-wave PAW r²SCAN+rVV10 in our DFT code, at 0 K, with a smooth cutoff centred on 450 eV and no spin–orbit coupling. The slab has 75 atoms and 43 Å², with vacuum beyond it and a dipole correction. Its crystals share one plane lattice, at which each bulk was relaxed along the normal. Each lead's outer planes keep that bulk's spacing, and the upper ones move as one block. The rest was relaxed with 20 k-points in the plane and 0.2 eV of Gaussian smearing, without spin.", "search": "The learned potentials PET-MAD-XS and PET-MAD proposed forms, in 360 relaxations and short anneals. Those varied each crystal's translation and twin, and the number of each lead's atoms at its face (by whole formula units), which come from or go to its bulk. 2 of 2 independent searches ended within 0.01 J/m² of PET-MAD's lowest. r²SCAN+rVV10 relaxed 3 forms, and the lowest that kept both leads' crystals whole is given, whose start PET-MAD had put 0.02 J/m² over its own. The faces, their terminations and orientation, and the repeat were chosen, and not searched. The interfaces were kept sharp, so mixing and reaction weren't tried.", "resistance": "Landauer transmission at zero bias between two semi-infinite perfect crystals, from plane-wave PAW DFT in our DFT code, in r²SCAN, PBEsol and LAK (the meta-GGA of Lebeda, Aschebrock and Kümmel), all on one structure. The junction's potential comes from a slab of 135 atoms, with about 15 Å or more of each crystal, k-points that span 38 Å or more, a Gaussian smearing of 0.1 eV and no search for lower electronic states. Each crystal's potential comes from a bulk run of its own. The plane waves fade out smoothly around 450 eV in r²SCAN, 300 eV in PBEsol and 570 eV in LAK. The conductance per area, G, is averaged over the electrons' energies at 300 K, with the atoms at rest, and is summed over 110 inequivalent k-points in r²SCAN, on a fixed mesh of 18×12. With G₁ and G₂ the perfect crystals' ballistic conductances, the specific resistance is 1/G − (1/G₁ + 1/G₂)/2, a formula that takes the arriving electrons' directions to be randomised. 1 fΩ m² is 10⁻¹⁵ Ω m².", "adhesion": "The work of adhesion parts two materials. A bare lead is left with a perfect, pure face, for which any atoms come from or go to its bulk, and a film stays on its other side. The stack has the same layers from both ends, so only its upper side was parted. Each half keeps the stack's plane lattice, and was shaken and relaxed by r²SCAN+rVV10, with no search for reconstructions. The energies are single points with 40 k-points and 0.15 eV of smearing, extrapolated to none, each with a search for lower electronic states, which tries other magnetic orders in r²SCAN+rVV10 only. rev-vdW-DF2 and vdW-DF-cx use r²SCAN+rVV10's structures, scaled evenly to their own mean volume of the two leads."}, "checks_and_errors": {"resistance": "This method missed its lab check. On sharp joins of 27 pairs of elemental metals, the main method differed from the resistances measured in cold, mostly sputtered multilayers by a factor of 1.8 on average, with 16 too high, and several off by over threefold. A magnet counted by a quarter of the sum of its two spins' resistances. Without the 4 pairs that mix most in those samples the mean factor was 1.6. Where two pairs' measurements differ by over 75%, it ordered them rightly 83% of the time. Through a layer of h-BN it was many orders of magnitude under the one measurement, whose transferred sheet may not have been in clean contact. We found no usable measurement for a conducting liner, a residue or a compound's join. As a second code, SIESTA with TBtrans repeated 88 of our smaller junctions in PBEsol, on the same structures and by the same formula. Of those, 53 had a liner or residue, and 81 were drawn at random. It gave no result on 2 more. It hadn't finished 2 more. Our DFT code's whole resistance differed from SIESTA's by a median 1.9%, and by at most 17%.", "adhesion": "Works of adhesion missed our lab check, on 12 similar pairs, nearly all with Cu. Clean cells at 0 K differed from the measurements, most of which were made hot, by 99% of their size on average (10 too high).", "our_tests_of_these_stacks": "In 12 stacks, longer leads with refined k-points moved the resistance by under 4%, but by 9% through graphene. In eight, denser k-points moved the work by under 1%. Relaxing 4 Å more of each lead moved the work by up to 3%, and the resistance by up to 4% in six joins and by 5, 9 and 21% through three crystalline films. In 11 such stacks drawn at random, a search of twice the effort from another seed found a form over 0.01 J/m² lower once, by 0.08 J/m². The match matters more: Mo(001) | TiN(001) | Mo(001) had about three times the resistance and twice the adhesion with Mo[100] along TiN[110], atom for atom, as with their cube axes aligned, at 8:9 cells.", "limits": "The film has no vacancies or grain boundaries, and its atoms are at rest, so it lacks a real film's own resistivity, and its resistance needn't rise with its thickness. A real liner is often amorphous, off its formula or oxidised. A small repeat has no widely spaced misfit dislocations, and fixes the crystals' orientation and strain."}, "layers_in_r²SCAN+rVV10": {"lower Mo": {"crystal": "bcc", "surface_cells": 6, "principal_strains_in_the_plane_percent": [1.5, 0.5], "strain_along_the_normal_percent": -0.9}, "2H-MoS2": {"crystal": "2H", "surface_cells": 5, "principal_strains_in_the_plane_percent": [-0.5, -1.5], "height_from_its_lowest_atom_to_its_highest_A": 3.87, "mean_and_largest_distance_of_an_atom_from_its_crystal's_site_A": [0.15, 0.43], "least_angle_between_its_closest_rows_and_those_of_the_crystal_below_deg": 19}, "upper Mo": {"crystal": "bcc", "surface_cells": 6, "principal_strains_in_the_plane_percent": [1.5, 0.5], "strain_along_the_normal_percent": -0.9, "least_angle_between_its_closest_rows_and_those_of_the_crystal_below_deg": 19}, "atoms_added_to_the_lower_and_the_upper_lead's_perfect_face": [0, 0]}, "resistance": {"by_method": {"r²SCAN": {"specific_resistance_fOhm_m2": 2.26, "conductance_per_fOhm_m2": 0.3198, "perfect_crystal's_ballistic_conductance_per_fOhm_m2": 1.16, "percent_of_channels_reflected": 72.3, "change_in_the_resistance_on_every_other_k_point_percent": 1.2}, "PBEsol": {"specific_resistance_fOhm_m2": 2.09, "conductance_per_fOhm_m2": 0.3423, "perfect_crystal's_ballistic_conductance_per_fOhm_m2": 1.2, "percent_of_channels_reflected": 71.6, "change_in_the_resistance_on_every_other_k_point_percent": 0.8}, "LAK": {"specific_resistance_fOhm_m2": 2.44, "conductance_per_fOhm_m2": 0.2981, "perfect_crystal's_ballistic_conductance_per_fOhm_m2": 1.1, "percent_of_channels_reflected": 72.8, "change_in_the_resistance_on_every_other_k_point_percent": 1.8}}, "range_across_methods_as_percent_of_their_mean": 15.6, "what_it_adds_to_a_via_of_10_by_10_nm_in_r²SCAN_ohm": 22.6}, "adhesion": {"2H-MoS2 | upper Mo": {"work_of_adhesion_J_m2": {"r²SCAN+rVV10": 1.93, "rev-vdW-DF2": 1.75, "vdW-DF-cx": 1.97}, "work_functions_of_the_parted_faces_in_r²SCAN+rVV10_eV": {"lower half": 4.86, "upper half": 4.58}}}, "other_low_forms": [{"r²SCAN+rVV10_energy_over_the_given_form_J_m2": 0.023, "r²SCAN_specific_resistance_fOhm_m2": 2.03}], "with_copper_for_comparison": {"Cu(111) | one sheet of 2H-MoS2 | Cu(111)": {"specific_resistance_fOhm_m2": {"r²SCAN": 2.29, "PBEsol": 2.54, "LAK": 2.0}, "work_of_adhesion_J_m2": {"r²SCAN+rVV10": 1.05, "rev-vdW-DF2": 0.84, "vdW-DF-cx": 1.01}}}, "bonds_and_charges_in_r²SCAN+rVV10": {"lower Mo | 2H-MoS2": {"spacing_of_the_two_first_layers_A": 2.19, "their_ranges_of_heights_A": [0.15, 0.44], "pairs_of_the_two_materials": {"Mo-S": {"shortest_A": 2.43, "within_3.0_A": {"per_nm2": 21.0, "mean_A": 2.53}}, "Mo-Mo": {"shortest_A": 3.63}}, "atoms_at_the_interface": {"lower Mo": {"Mo": {"atoms": 6, "mean_bader_charge_e": 0.23}}, "2H-MoS2": {"S": {"atoms": 5, "mean_bader_charge_e": -0.9}}}}, "2H-MoS2 | upper Mo": {"spacing_of_the_two_first_layers_A": 2.2, "their_ranges_of_heights_A": [0.45, 0.14], "pairs_of_the_two_materials": {"S-Mo": {"shortest_A": 2.41, "within_3.0_A": {"per_nm2": 21.0, "mean_A": 2.54}}, "Mo-Mo": {"shortest_A": 3.67}}, "atoms_at_the_interface": {"2H-MoS2": {"S": {"atoms": 5, "mean_bader_charge_e": -0.89}}, "upper Mo": {"Mo": {"atoms": 6, "mean_bader_charge_e": 0.23}}}}, "the leads' deeper relaxed planes": {"lower Mo": {"Mo": {"atoms": 12, "mean_bader_charge_e": 0.03}}, "upper Mo": {"Mo": {"atoms": 12, "mean_bader_charge_e": 0.03}}}, "net_bader_charge_e_per_nm2": {"lower Mo": 3.9, "2H-MoS2": -7.8, "upper Mo": 3.9}}, "structure": {"about": "The relaxed slab. Its first 12 atoms and its next 12 are perfect crystal, which the lower and the upper lead continue.", "cell_A": [[5.4705, 0.0, 0.0], [-2.7353, 7.8166, 0.0], [0.0, 0.0, 39.0]], "atoms_A": [["Mo", -1.824, 5.211, 8.704], ["Mo", 0.0, 0.0, 8.704], ["Mo", -0.912, 2.606, 8.704], ["Mo", 0.912, 5.211, 8.704], ["Mo", 2.735, 0.0, 8.704], ["Mo", 1.824, 2.606, 8.704], ["Mo", -0.912, 6.514, 6.5], ["Mo", 0.912, 1.303, 6.5], ["Mo", 0.0, 3.908, 6.5], ["Mo", 1.824, 6.514, 6.5], ["Mo", 3.647, 1.303, 6.5], ["Mo", 2.735, 3.908, 6.5], ["Mo", 1.703, 1.053, 29.533], ["Mo", -0.12, 6.264, 29.533], ["Mo", 0.791, 3.658, 29.533], ["Mo", 4.438, 1.053, 29.533], ["Mo", 2.615, 6.264, 29.533], ["Mo", 3.527, 3.658, 29.533], ["Mo", 2.615, 2.356, 31.736], ["Mo", 0.791, 7.567, 31.736], ["Mo", 1.703, 4.961, 31.736], ["Mo", -0.12, 2.356, 31.736], ["Mo", -1.944, 7.567, 31.736], ["Mo", -1.032, 4.961, 31.736], ["Mo", 0.895, 1.326, 15.308], ["Mo", 0.013, 3.956, 15.221], ["Mo", -0.912, 6.498, 15.376], ["Mo", 3.662, 1.313, 15.279], ["Mo", 2.698, 3.862, 15.231], ["Mo", 1.879, 6.497, 15.23], ["Mo", 1.821, 2.596, 13.114], ["Mo", 0.904, 5.214, 13.111], ["Mo", -0.003, 7.807, 13.139], ["Mo", -0.913, 2.604, 13.1], ["Mo", -1.82, 5.218, 13.099], ["Mo", 0.024, 0.006, 13.149], ["Mo", 2.732, 3.913, 10.907], ["Mo", 1.822, 6.516, 10.905], ["Mo", 3.651, 1.298, 10.921], ["Mo", 0.001, 3.908, 10.907], ["Mo", -0.912, 6.516, 10.916], ["Mo", 0.914, 1.3, 10.912], ["S", 2.294, 3.477, 17.6], ["S", -0.471, 1.822, 17.419], ["S", 2.343, 0.345, 17.203], ["S", 2.29, 6.524, 17.647], ["S", -0.334, 4.916, 17.455], ["Mo", 4.141, 3.4, 19.083], ["Mo", 1.409, 1.741, 19.051], ["Mo", 4.059, 0.299, 19.115], ["Mo", -1.224, 6.597, 18.987], ["Mo", 1.356, 5.004, 19.229], ["S", 2.327, 3.302, 20.723], ["S", -0.397, 1.86, 20.626], ["S", 2.239, 0.255, 20.739], ["S", 2.196, 6.654, 21.073], ["S", -0.553, 4.993, 20.652], ["Mo", 1.719, 4.944, 22.88], ["Mo", 2.627, 2.414, 22.992], ["Mo", 0.752, 7.576, 22.915], ["Mo", -0.978, 4.947, 23.021], ["Mo", -0.158, 2.302, 23.003], ["Mo", -1.934, 7.56, 22.954], ["Mo", 2.61, 6.258, 25.089], ["Mo", 3.518, 3.655, 25.132], ["Mo", 4.433, 1.048, 25.12], ["Mo", -0.096, 6.27, 25.099], ["Mo", 0.796, 3.666, 25.132], ["Mo", 1.702, 1.049, 25.136], ["Mo", -1.941, 7.563, 27.317], ["Mo", -1.037, 4.963, 27.33], ["Mo", -0.124, 2.358, 27.33], ["Mo", 0.795, 7.563, 27.324], ["Mo", 1.702, 4.96, 27.324], ["Mo", 2.615, 2.355, 27.327]]}, "run_times": ["r²SCAN+rVV10 relaxation of a bulk crystal, in our DFT code (1 atoms): 9 s on 16 vCPUs (AMD EPYC).", "r²SCAN+rVV10 relaxation of a bulk crystal, in our DFT code (6 atoms): 19 s on 8 vCPUs (AMD EPYC).", "r²SCAN+rVV10 relaxation of the bulk crystals on their common plane lattice, in our DFT code (6 atoms): 75 s on 16 vCPUs (AMD EPYC).", "search for the stack's forms with the learned potentials PET-MAD-XS and PET-MAD, 2 runs (75 atoms): 407 to 547 s each on 16 vCPUs (AMD EPYC).", "r²SCAN+rVV10 relaxation of the stack, in our DFT code, 3 runs (75 atoms): 24 to 31 s each on one H200.", "r²SCAN+rVV10 single point, in our DFT code, 3 runs (45 to 75 atoms): 23 to 46 s each on one H200.", "r²SCAN+rVV10 relaxation of one of the parted halves, in our DFT code (45 atoms): 10 s on one H200.", "rev-vdW-DF2 relaxation of a bulk crystal, in our DFT code (1 atoms): 9 s on 16 vCPUs (AMD EPYC).", "rev-vdW-DF2 single point, in our DFT code, 2 runs (45 to 75 atoms): 21 to 22 s each on one H200.", "vdW-DF-cx relaxation of a bulk crystal, in our DFT code (1 atoms): 9 s on 16 vCPUs (AMD EPYC).", "vdW-DF-cx single point, in our DFT code, 2 runs (45 to 75 atoms): 16 to 23 s each on one H200.", "r²SCAN+rVV10 relaxation of one of the parted halves, in our DFT code (30 atoms): 58 s on 16 vCPUs (AMD EPYC).", "r²SCAN+rVV10 single point, in our DFT code (30 atoms): 528 s on 16 vCPUs (AMD EPYC).", "rev-vdW-DF2 single point, in our DFT code (30 atoms): 274 s on 16 vCPUs (AMD EPYC).", "vdW-DF-cx single point, in our DFT code (30 atoms): 395 s on 16 vCPUs (Intel Xeon).", "r²SCAN transmission in our DFT code, 2 runs (135 atoms): 46 to 64 s each on one H200.", "PBEsol transmission in our DFT code (135 atoms): 58 s on one H200.", "LAK transmission in our DFT code (135 atoms): 79 s on one H200."]}